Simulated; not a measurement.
{"formula": "CaCO3", "space_group": "R-3c", "property": "the elastic constants, and the bulk, shear and Young's moduli", "method": {"name": "small strains, starting from the crystal as relaxed in AM05", "program": "VASP 6.6.1", "run_in": "AM05", "as_run": ["VASP strained the relaxed crystal, in AM05."], "by_quantity": ["bulk modulus: AM05, Hill's mean"], "in_general": "The cell is strained slightly along each independent direction, its atoms are relaxed, and the elastic constants are read from the stresses, in the ground state's own method and magnetic order. The moduli are Hill's means for a dense polycrystal at 0 K. They say how a perfect crystal gives at first, and nothing of when it yields or breaks. Our DFT code, VASP or ABINIT gives the forces and stresses, and our own scripts fit the constants to them. Outside our DFT code they also relax the atoms, and they correct VASP's stress for its cutoff."}, "notes": ["VASP strained the relaxed crystal, in AM05."], "values": {"bulk_modulus_in_GPa": 76, "shear_modulus_in_GPa": 32, "Young's_modulus_in_GPa": 85}, "structure": {"cell": {"a": 5.004, "c": 17.07}, "sites": [["Ca", "6b", 0, 0, 0], ["C", "6a", 0, 0, 0.25], ["O", "18e", 0.2579, 0, 0.25]], "relaxed_in": "AM05", "starting_structure": "a measured one from the Crystallography Open Database"}, "notes_on_the_results": {"notes": ["Elastic constants in GPa (atoms relaxed under strains of about 1%, x along a and y in the plane of a and b): C₁₁ = 149, C₁₂ = 58.3, C₁₃ = 53.4, C₃₃ = 83.7, C₄₄ = 32.4, C₁₄ = 18.0.", "A polycrystal, by Hill's mean: bulk modulus 75.7 GPa, shear modulus 32.4 GPa, Young's modulus 85.0 GPa, Poisson's ratio 0.31."]}, "run_times": {"this_calculation": ["The learned potential PET-OMat, finite-difference Hessian to precondition DFT's relaxation, 5 runs (10 atoms): 10 to 12 s each on 4 vCPUs (Intel Xeon), summing to 56 s.", "VASP, AM05 relaxation in a fixed cell for the elastic constants, 5 runs (10 atoms, 196 k-points): from 46 s (2 steps) to 2.7 min (4 steps) on 16 vCPUs, summing to 8.4 min.", "Together these used 2.3 vCPU-hours."]}}